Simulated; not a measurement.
{"formula": "C9H13NO4", "space_group": "Cc", "property": "effective masses", "method": {"name": "r²SCAN+rVV10 without spin–orbit coupling or phonons, as the bare bands' conductivity masses, averaged over each edge's carriers at 300 K", "program": "The DFT code and BoltzTraP2 26.3.1"}, "notes": ["A carrier's mass is the harmonic mean over directions.", "The distance to the next band is the least at one k-point, among the states within 0.1 eV of the edge.", "Values are capped at 50 mₑ. A heavier mass is only rough, and the interpolation's noise can make it far too light.", "Coordinates of k are in the reciprocal axes of the conventional cell.", "The remaining notes are on the crystal's structure and ground state.", "In a crystal of molecules, the gap in r²SCAN+rVV10 was typically 35 to 45% narrower than by G₀W₀ in our tests."], "structure": {"cell": {"a": 20.731, "b": 4.458, "c": 10.875, "beta": 115.71}, "sites": [["C", "4a", 0, -0.0144, 0], ["C", "4a", 0.0286, 0.0201, 0.3936], ["C", "4a", 0.1697, 0.3751, 0.3441], ["C", "4a", 0.1918, 0.4561, 0.481], ["C", "4a", 0.2102, 0.1682, 0.3102], ["C", "4a", 0.2536, 0.3347, 0.5812], ["C", "4a", 0.2717, 0.0481, 0.4116], ["C", "4a", 0.2949, 0.1299, 0.5483], ["C", "4a", 0.3607, 0.0033, 0.156], ["H", "4a", 0.0002, 0.1897, 0.3162], ["H", "4a", 0.007, 0.2347, 0.5477], ["H", "4a", 0.0279, 0.1535, 0.0782], ["H", "4a", 0.0849, 0.0859, 0.4438], ["H", "4a", 0.0824, 0.3948, 0.7819], ["H", "4a", 0.1601, 0.3853, 0.0071], ["H", "4a", 0.1922, 0.1002, 0.2047], ["H", "4a", 0.2702, 0.4002, 0.6866], ["H", "4a", 0.3028, 0.1117, 0.885], ["H", "4a", 0.3963, 0.3916, 0.8616], ["H", "4a", 0.4016, 0.4703, 0.5063], ["H", "4a", 0.4103, 0.2343, 0.3902], ["H", "4a", 0.4751, 0.2141, 0.2537], ["O", "4a", 0.0239, 0.2652, 0.8319], ["O", "4a", 0.1104, 0.4893, 0.2432], ["O", "4a", 0.3775, 0.0655, 0.7795], ["O", "4a", 0.3985, 0.1804, 0.1229], ["N", "4a", 0.422, 0.4457, 0.4363]], "relaxed_in": "r²SCAN+rVV10", "starting_structure": "a measured one from the Crystallography Open Database"}, "values": {"electron_mass_mₑ": 5.3, "electron_masses_by_direction_mₑ": {"along b": 1.9, "normal to the bc plane": 47, "along c": "over 50"}, "electron_density_of_states_mass_mₑ": 7.2, "effective_density_of_conduction_states_at_300_K_per_cm3": 4.8e+20, "conduction_bottom_at": "zone-boundary point k = (1, 0, 0)", "distance_to_the_next_conduction_band_eV": 0.0, "hole_mass_mₑ": 7.8, "hole_masses_by_direction_mₑ": {"along b": 2.8, "at 3° from the normal to the bc plane": 42, "at 3° from c": "over 50"}, "hole_density_of_states_mass_mₑ": 11, "effective_density_of_valence_states_at_300_K_per_cm3": 9.3e+20, "valence_top_at": "zone-boundary point k = (0.5, 0.5, −0.5)", "distance_to_the_next_valence_band_eV": 0.0}, "ground_state": {"method": "r²SCAN+rVV10", "program": "dft", "energy_above_hull_meV_per_atom": 138, "magnetic_order": "none"}, "notes_on_the_results": {"notes": ["Electrons, whose edge lies at the zone-boundary point k = (1, 0, 0): 1.88 mₑ along b, 46.9 normal to the bc plane and 84 along c, with a harmonic mean of 5.29. Their density-of-states mass, with all bands and valleys, is 7.18 mₑ. At the edge's own wavevector, the next band lies 0.04 eV higher. Among the states within 0.1 eV of the edge, that vertical distance falls to zero.", "Holes, whose edge lies at the zone-boundary point k = (0.5, 0.5, −0.5): 2.80 mₑ along b, 42.2 at 3° from the normal to the bc plane and 350 at 3° from c, with a harmonic mean of 7.83. Their density-of-states mass, with all bands and valleys, is 11.1 mₑ. At the edge's own wavevector, the next band lies 0.03 eV lower. Among the states within 0.1 eV of the edge, that vertical distance falls to zero.", "The remaining notes are on the crystal's structure and ground state.", "Its volume ends 5% smaller than in the measured structure from which it began. The calculation leaves out thermal and zero-point expansion."], "on_the_method": {"known_error": "We have no test on crystals of molecules or on bands as narrow as its electrons' and holes', whose masses depend strongly on the functional, and whose real carriers often hop as small polarons."}}, "run_times": {"this_property": ["r²SCAN+rVV10 single point with band energies, 4 runs (54 atoms, 24 k-points): from 26 s (bands at 40 k-points) to 1.7 min (bands at 320 k-points) on 16 vCPUs, summing to 4.5 min.", "BoltzTraP2, band interpolation and Boltzmann transport (54 atoms, 4 bands, 218 irreducible k-points): 3 s on 4 vCPUs (Intel Xeon).", "Together these used 71 vCPU-minutes."]}}